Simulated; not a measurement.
{"formula": "Cu2InAlTe4", "space_group": "I-42m", "property": "band gap under pressure", "method": {"name": "r²SCAN+rVV10, from cells of slightly less and more volume with the shape and atoms relaxed, at 0 K", "program": "dft", "known_error": "In our tests of r²SCAN on nine mostly stiff crystals without moments, the gap's dE/d ln V was on average 1.0 eV from the measured one and its dE/dP 7 meV per GPa, though a soft crystal's error per GPa can be many times that."}, "notes": ["The slopes leave out spin–orbit coupling, which can change them.", "The remaining notes are on the crystal's structure and ground state.", "r²SCAN+rVV10 puts Cu's and Ag's filled d levels too high, so such a compound's gap is typically 0.6 to 1.1 eV too narrow, and can close.", "With spin–orbit coupling a gap in r²SCAN+rVV10 is usually too narrow, so it needn't be nearer the real one than the gap without."], "structure": {"cell": {"a": 6.1, "c": 12.197}, "sites": [["Cu", "4d", 0, 0.5, 0.25], ["In", "2a", 0, 0, 0], ["Al", "2b", 0, 0, 0.5], ["Te", "8i", 0.2372, 0.2372, 0.3638]], "relaxed_in": "r²SCAN+rVV10", "starting_structure": "a calculated one from the Alexandria database"}, "values": {"gap_slope_with_pressure_meV_per_GPa": 44.7, "gap_slope_with_log_volume_eV": -2.49, "least_direct_gap_slope_with_log_volume_eV": -3.47, "hydrostatic_bulk_modulus_GPa": 55.8}, "ground_state": {"method": "r²SCAN+rVV10", "program": "dft", "energy_above_hull_meV_per_atom": 3, "band_gap_eV": 0.65, "band_gap_with_spin_orbit_eV": 0.49, "magnetic_order": "none"}, "notes_on_the_results": {"notes": ["With 2% less and more volume (steps of 0.02 in ln V), and the shape and atoms relaxed, the pressure changes by +1.17 and −1.06 GPa, which is a bulk modulus of 55.8 GPa. Each 1% of volume changes a by 0.34% and c by 0.32%.", "The r²SCAN+rVV10 gap changes by +47 meV when squeezed and by −53 meV when stretched, so dE/d ln V is −2.49 eV and dE/dP is 44.7 meV per GPa.", "The least direct gap changes by +68 meV when squeezed and by −70 meV when stretched, so its dE/d ln V is −3.47 eV and its dE/dP is 62.2 meV per GPa."]}, "run_times": {"this_property": ["r²SCAN+rVV10 relaxation in a fixed cell, 5 runs (8 atoms, 200 k-points): from 8 s (1 step) to 13 s (3 steps) on 16 vCPUs (AMD EPYC), summing to 47 s.", "r²SCAN+rVV10 single point with band energies, 3 runs (8 atoms, 5×5×5 k-mesh, bands at 31 k-points): 16 s each on 4 vCPUs (AMD EPYC), summing to 48 s.", "Together these used 16 vCPU-minutes."]}}